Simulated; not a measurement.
{"formula": "Nb2CAs", "space_group": "P6_3/mmc", "property": "electric field gradients and quadrupole couplings", "method": {"name": "r²SCAN", "program": "dft", "known_error": "In our tests on 74 crystals, 83 quadrupole couplings of various elements lay typically 10% from the measured ones, and within 25% four times in five, though small ones can be far off."}, "notes": ["The gradients are for atoms at rest. Vzz is the tensor's principal value of largest size. A coupling is the size of eQVzz/h, for the isotope's tabulated quadrupole moment Q (Stone, IAEA, INDC(NDS)-0833, 2021)."], "caution": "Some of these results are doubtful; see the notes after them.", "values": {"sites": {"Nb": {"Vzz_1e21_V_per_m2": 1.39, "asymmetry": 0.0, "isotope": "93Nb", "quadrupole_coupling_size_MHz": 10.8, "highest_NQR_line_MHz": 1.79}, "C": {"Vzz_1e21_V_per_m2": 0.26, "asymmetry": 0.0}, "As": {"Vzz_1e21_V_per_m2": -4.58, "asymmetry": 0.0, "Vzz_axis": "along c", "isotope": "75As", "quadrupole_coupling_size_MHz": 34.4, "highest_NQR_line_MHz": 17.2}}}, "structure": {"cell": {"a": 3.344, "c": 11.877}, "sites": [["Nb", "4f", "1/3", "2/3", 0.5944], ["C", "2a", 0, 0, 0], ["As", "2c", "1/3", "2/3", 0.25]], "relaxed_in": "r²SCAN", "starting_structure": "a calculated one from the Materials Project"}, "ground_state": {"method": "r²SCAN", "program": "dft", "energy_above_hull_meV_per_atom": 0, "magnetic_order": "none"}, "notes_on_the_results": {"notes": ["By Löwdin's projections, As's p orbital along the axis of Vzz holds 1.28 electrons, and the two across it 1.20 each on average. These counts move charge from anions to cations, so they compare only between sites with like neighbours, and to about 0.03 electron. So small an imbalance says little about the gradient.", "At Nb and C, a coarser mesh of k-points may change the gradient by up to a quarter, or by 0.04 × 10²¹ V/m² where it is small."]}, "run_times": {"this_property": ["r²SCAN single point with electric field gradients (8 atoms, 4,032 k-points): 9 s on 16 vCPUs (AMD EPYC).", "r²SCAN single point with electric field gradients (8 atoms, 2,166 k-points): 21 s on 4 vCPUs (Intel Xeon).", "r²SCAN single point (8 atoms, 1,125 k-points): 23 s on 4 vCPUs (AMD EPYC).", "Together these used 5.3 vCPU-minutes."]}}